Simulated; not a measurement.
{"formula": "FeTeS", "space_group": "Pmn2_1", "property": "electric field gradients and quadrupole couplings", "method": {"name": "r²SCAN", "program": "dft", "known_error": "In our tests on 74 crystals, 83 quadrupole couplings of various elements lay typically 10% from the measured ones, and within 25% four times in five, though small ones can be far off."}, "notes": ["The gradients are for atoms at rest. Vzz is the tensor's principal value of largest size. A coupling is the size of eQVzz/h, for the isotope's tabulated quadrupole moment Q (Stone, IAEA, INDC(NDS)-0833, 2021).", "Spin–orbit coupling is left out, which can move the gradients at and beside Te. In our tests it moved some heavy elements' by next to nothing, and Bi's in Bi₂Se₃ by over half."], "caution": "The crystal's structure or ground state is in some doubt; see the notes after the results.", "structure": {"cell": {"a": 3.662, "b": 5.845, "c": 4.852}, "sites": [["Fe", "2a", 0, 0.228, 0], ["Te", "2a", 0, 0.6281, 0.2032], ["S", "2a", 0, 0.8881, 0.7777]], "relaxed_in": "r²SCAN", "starting_structure": "a calculated one from the Open Quantum Materials Database"}, "values": {"sites": {"Fe": {"Vzz_1e21_V_per_m2": -2.61, "asymmetry": 0.25}, "Te": {"Vzz_1e21_V_per_m2": 49.9, "asymmetry": 0.16}, "S": {"Vzz_1e21_V_per_m2": 10.5, "asymmetry": 0.42, "Vzz_axis": "at 79° to its shortest bond (to Fe)", "isotope": "33S", "quadrupole_coupling_size_MHz": 17.7, "highest_NQR_line_MHz": 9.09}}}, "ground_state": {"method": "r²SCAN", "program": "dft", "energy_above_hull_meV_per_atom": 167, "magnetic_order": "none"}, "notes_on_the_results": {"notes": ["By Löwdin's projections, S's p orbital along the axis of Vzz holds 1.33 electrons, and the two across it 1.59 each on average. These counts move charge from anions to cations, so they compare only between sites with like neighbours, and to about 0.03 electron. In our tests such counts followed large changes of a gradient, but not always those of about 10%.", "The remaining notes are on the crystal's structure and ground state.", "Without spin–orbit coupling, a narrow gap in r²SCAN of a compound of Sb, Te, Hg or Tl can be too wide as well as too narrow."]}, "run_times": {"this_property": ["r²SCAN single point with electric field gradients (6 atoms, 360 k-points): 18 s on 4 vCPUs (AMD EPYC).", "r²SCAN single point (6 atoms, 360 k-points): 18 s on 4 vCPUs (AMD EPYC).", "Together these used 2.4 vCPU-minutes."]}}